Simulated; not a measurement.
{"title": "NH₃(g) → NH₂* + H*, at two neighbouring top atoms (bare C and bare C) on otherwise H-covered 4H-SiC(000-1)", "sort": "dissociative adsorption", "process": "epitaxy on 4H-SiC from the vapour, or its doping, pretreatment or contamination", "equation": "NH₃(g) → NH₂* + H*", "surface": "H-covered 4H-SiC(000-1): the face that ends in C. Each dangling bond bears H, except at the reacting site. The site is two neighbouring top atoms (C and C), which are bare. What it costs to uncover a site isn't counted. In the equation, * marks a group on the surface.", "molecules": ["ammonia"], "series": [{"series": "dissociative adsorption, as the reaction changes (crystal: 4H-SiC; face: (000-1); cover of the other sites: H; at two neighbouring top atoms (bare C and bare C))", "what_changes": "the reaction", "here": "NH₃(g) → NH₂* + H*"}, {"series": "dissociative adsorption, as the face changes (reaction: NH₃(g) → NH₂* + H*; crystal: 4H-SiC; cover of the other sites: H)", "what_changes": "the face", "here": "(000-1), at two neighbouring top atoms (bare C and bare C)"}], "method": {"slab": "The slab has 8 atomic layers, and was built at the bulk's r²SCAN+rVV10 lattice constants. Its lowest two layers are held, as is the underside's ending of H. The top's reconstruction and cover were chosen, and weren't tested against others. For this record DFT relaxed all but the 36 held atoms of the slab's 118 (Si₄₈C₄₈H₂₂), in a periodic cell of 10.65 by 10.65 Å at 120° (0.98 nm²) that is 25 Å high.", "dft": "Plane-wave PAW DFT in our DFT code, with a cutoff of 510 eV (around which the plane waves fade out), a 2×2 mesh of k-points shifted from Γ by 0.5 and 0.5 of a step, Gaussian smearing of 0.02 eV and a dipole correction. Each gas is one molecule in a box, at the same cutoff. Structures were converged on r²SCAN+rVV10's own forces, to 0.03 eV/Å unless a doubt says otherwise, by our optimiser, in which a learned potential only chooses the next point. Each energy is then a single point with a search for lower electronic states, magnetic ones included. The values in HSE06-D3(BJ), rev-vdW-DF2, RPBE and ωB97M-V are such single points on r²SCAN+rVV10's structures, and not those methods' own minima or saddles. RPBE has no dispersion term, so can put a state that dispersion binds, as it does a large adsorbed molecule, far too high.", "search": "Paths were searched with the potential PET-MAD (PET-MAD-S 1.6, learned from r²SCAN without spin), with D3(BJ) added. From 2 choices of reacting atoms it relaxed 96 poses with the bonds half made, tried to climb from 2 of them to saddles, and drove the bonds from 10 other starts, and found 12 paths, repeats included. One of the lowest paths was then tried in DFT. Each saddle has a negative curvature in DFT, and was followed down on both sides. A lower path, or another reaction altogether, may exist. Any barrier between the gas and the path's start wasn't searched for in DFT.", "zero_point_terms": "They are harmonic, from the vibrations of 11 atoms at and around the reacting bonds, with all the others held. Each is for r²SCAN+rVV10's own states, and needn't suit a method whose value is between others."}, "known_errors": ["This sort of step missed our check against measurements. Against 3 measured activation energies of hydrides' and HCl's sticking on Si(001) and Ge(001), with zero-point terms added and the lowest of our mechanisms for each, r²SCAN+rVV10 was off by 0.33 eV on average (98% of their mean size), and too low in each. On the same structures the error was 0.26 eV (77%) in HSE06-D3(BJ), 0.21 eV (62%) in rev-vdW-DF2, 0.19 eV (57%) in RPBE. An apparent activation energy of sticking is only a rough measure of the saddle's energy from the gas.", "In 94 random steps of this kind, a second search with two to four times the tries found a path more than 0.1 eV lower, or one with no barrier, in 6, where barriers averaged 1.0 eV. Six slower ones hadn't ended, and neither search can find a mechanism that wasn't among its routes.", "On our structures, mostly of non-metals, VASP's single points repeated 133 of r²SCAN+rVV10's barriers to 0.008 eV on average (1% of their mean size), and 159 reaction energies to 0.012 eV (1%). A finer k-mesh moved such values by under 0.01 eV on average (under 1%), and by 0.17 eV at most.", "Energies are electronic ones, extrapolated to no smearing, with no zero-point, thermal or entropy terms and no spin–orbit coupling. They hold for this slab and coverage, and the slab's size wasn't varied for this case."], "doubts": ["Some of these results are doubtful; see the notes after them."], "reacting_bonds": {"site_and_mechanism": "NH₂ goes to a surface C atom and H to the other", "bonds_to_form": ["N119–C1", "H120–C6"], "bonds_to_break": ["N119–H120"]}, "outcome": "One saddle was found on the path.", "values": [{"quantity": "barrier", "definition": "The energy of the saddle less that of the path's start.", "eV": {"r²SCAN+rVV10": 0.04, "HSE06-D3(BJ)": 0.05, "rev-vdW-DF2": 0.02, "RPBE": 0.02, "ωB97M-V": 0.11}, "agreement": "The slab's 4 methods with dispersion span 0.09 eV.", "zero_point_term_to_add_eV": {"r²SCAN+rVV10": -0.12}}, {"quantity": "saddle's energy from the gas", "definition": "The energy of the saddle less that of the reactants apart. It's negative where the saddle lies below the gas's level.", "eV": {"r²SCAN+rVV10": -0.94, "HSE06-D3(BJ)": -1.16, "rev-vdW-DF2": -1.22, "RPBE": -0.56, "ωB97M-V": -1.27}, "agreement": "The slab's 4 methods with dispersion agree on the sign, and span 0.33 eV, or 35% of r²SCAN+rVV10's value. RPBE, without dispersion, has the same sign as r²SCAN+rVV10.", "zero_point_term_to_add_eV": {"r²SCAN+rVV10": 0.05}}, {"quantity": "reverse barrier", "definition": "The energy of the saddle less that of the path's end.", "eV": {"r²SCAN+rVV10": 1.96, "HSE06-D3(BJ)": 1.96, "rev-vdW-DF2": 1.87, "RPBE": 1.91, "ωB97M-V": 2.12}, "agreement": "The slab's 4 methods with dispersion span 0.25 eV, or 13% of r²SCAN+rVV10's value.", "zero_point_term_to_add_eV": {"r²SCAN+rVV10": -0.07}}, {"quantity": "adsorption energy", "definition": "The energy of the path's start less that of the reactants apart. It's negative where the gas binds. In that state C1–N119 formed already, though none of the step's bonds has parted. Only places near the reacting sites were searched.", "eV": {"r²SCAN+rVV10": -0.98, "HSE06-D3(BJ)": -1.2, "rev-vdW-DF2": -1.23, "RPBE": -0.58, "ωB97M-V": -1.38}, "agreement": "The slab's 4 methods with dispersion agree on the sign, and span 0.40 eV, or 41% of r²SCAN+rVV10's value. RPBE, without dispersion, has the same sign as r²SCAN+rVV10.", "zero_point_term_to_add_eV": {"r²SCAN+rVV10": 0.17}}, {"quantity": "reaction energy", "definition": "The energy of the path's end less that of the reactants apart. It's negative where the step releases energy. The product is the minimum in which this path ends, and may not be the lowest.", "eV": {"r²SCAN+rVV10": -2.89, "HSE06-D3(BJ)": -3.12, "rev-vdW-DF2": -3.08, "RPBE": -2.47, "ωB97M-V": -3.39}, "agreement": "The slab's 4 methods with dispersion agree on the sign, and span 0.50 eV, or 17% of r²SCAN+rVV10's value. RPBE, without dispersion, has the same sign as r²SCAN+rVV10.", "zero_point_term_to_add_eV": {"r²SCAN+rVV10": 0.12}}], "rate_constants": {"about": "log₁₀ of rates in s⁻¹ over one saddle at one site, by harmonic transition-state theory. Each takes its method's energies, and r²SCAN+rVV10's quantum vibrations of the atoms that the zero-point terms cover, with those under 50 cm⁻¹ raised to that. The spread is that of the methods with dispersion. It isn't the whole error, since tunnelling, other paths, anharmonic motion and the other atoms' entropy are left out. None is given where a barrier is too low for the theory, or from a molecule that the method binds by under 3kT. They haven't been checked against measurements, and aren't rates of growth or etching.", "tables": [{"of": "From the gas over the saddle. It's for a free site and an ideal gas at 1 Torr, and holds while adsorbed molecules mostly desorb again. None is given where they would mostly fill the site.", "rates": [{"celsius": 1350, "log10_per_second": {"r²SCAN+rVV10": 4.5, "HSE06-D3(BJ)": null, "rev-vdW-DF2": null, "RPBE": 3.3, "ωB97M-V": null}}, {"celsius": 1600, "log10_per_second": {"r²SCAN+rVV10": 4.2, "HSE06-D3(BJ)": 4.8, "rev-vdW-DF2": null, "RPBE": 3.2, "ωB97M-V": null}}]}, {"of": "Backwards from the path's end over the saddle.", "rates": [{"celsius": 1100, "log10_per_second": {"r²SCAN+rVV10": 5.7, "HSE06-D3(BJ)": 5.6, "rev-vdW-DF2": 6.0, "RPBE": 5.8, "ωB97M-V": 5.1}, "spread_in_decades": 0.9}, {"celsius": 1350, "log10_per_second": {"r²SCAN+rVV10": 6.7, "HSE06-D3(BJ)": 6.7, "rev-vdW-DF2": 7.0, "RPBE": 6.9, "ωB97M-V": 6.2}, "spread_in_decades": 0.8}, {"celsius": 1600, "log10_per_second": {"r²SCAN+rVV10": 7.5, "HSE06-D3(BJ)": 7.5, "rev-vdW-DF2": 7.8, "RPBE": 7.7, "ωB97M-V": 7.1}, "spread_in_decades": 0.7}]}]}, "states": {"about": "All of these are r²SCAN+rVV10's, unless a key names another method. An atom's number is its place in the cell, and a bonded neighbour is any atom within about 1.3 times the sum of the covalent radii, which at a saddle can be a mere contact. Energies count from the surface before the step, with any arriving gas far away. An imaginary wavenumber is from DFT's curvature along a direction that the optimiser's model gave, so its size is a lower limit. Stiff vibrations are the harmonic ones above 1300 cm⁻¹, of the atoms around the reacting bonds alone. Atoms' moments are Hirshfeld's. A slab's gap and edges are those of the whole thin slab at its k-points, surface states and underside included, so they aren't the material's own. Those points omit Γ, so they can overstate even the slab's gap, and serve only to compare states. Where a molecule has no bound empty level, its LUMO is a state of its box. The dipole is the whole cell's, and is positive where its positive end is on top.", "in_order": [{"state": "the surface before the step", "is": "a minimum", "bonded_neighbours_Å": {"C1": "Si16 1.84, Si23 1.84, Si13 1.84", "C6": "Si16 1.84, Si20 1.84, Si17 1.84"}, "bader_charges_e": {"C1": -2.32, "C6": -2.32}, "moments_muB": {"cell": 2.0, "C1": 0.59, "C6": 0.59, "Si16": 0.11}, "gap_eV": {"r²SCAN+rVV10": 1.25, "HSE06-D3(BJ)": 1.89}, "band_edges_from_the_vacuum_eV": {"r²SCAN+rVV10": {"highest_filled": -4.38, "lowest_empty": -3.13}, "HSE06-D3(BJ)": {"highest_filled": -4.74, "lowest_empty": -2.85}}, "dipole_e_Å": 1.0}, {"state": "the arriving gas", "is": "a molecule of NH₃", "lengths_Å": {"N119–H120": 1.01}, "stiff_vibrations_per_cm": [1670, 1671, 3473, 3592, 3595], "bonded_neighbours_Å": {"N119": "H120 1.01, H121 1.01, H122 1.01", "H120": "N119 1.01"}, "bader_charges_e": {"N119": -1.05, "H120": 0.35}, "homo_lumo_gap_eV": {"r²SCAN+rVV10": 6.23, "HSE06-D3(BJ)": 6.76}}, {"state": "the adsorbed complex", "is": "a minimum off the path, the lowest that was found with the gas whole, which may lie at another site", "energy_eV": -0.26, "lengths_Å": {"N119–H120": 1.02, "H120–C6": 2.55, "H122–C1": 2.55}}, {"state": "the path's start", "is": "a minimum", "energy_eV": -0.98, "lengths_Å": {"N119–C1": 1.53, "H120–C6": 2.2, "N119–H120": 1.07}, "stiff_vibrations_per_cm": [1411, 1591, 1637, 2686, 3380, 3448], "bonded_neighbours_Å": {"C1": "N119 1.53, Si13 1.90, Si23 1.91, Si16 1.93", "C6": "Si16 1.81, Si17 1.82, Si20 1.83", "N119": "H122 1.02, H121 1.02, H120 1.07, C1 1.53", "H120": "N119 1.07"}, "bader_charges_e": {"C1": -1.72, "C6": -2.8, "N119": -1.04, "H120": 0.46, "sum over the atoms from the gas": 0.24}, "gap_eV": {"r²SCAN+rVV10": 2.68, "HSE06-D3(BJ)": 2.97}, "dipole_e_Å": 1.43}, {"state": "the saddle", "is": "a saddle", "energy_eV": -0.94, "lengths_Å": {"N119–C1": 1.52, "H120–C6": 1.72, "N119–H120": 1.21}, "angles_deg": {"H120–N119–C1": 100, "N119–H120–C6": 145}, "imaginary_wavenumber_per_cm": 749, "stiff_vibrations_per_cm": [1516, 1588, 1667, 3401, 3484], "bonded_neighbours_Å": {"C1": "N119 1.52, Si13 1.90, Si23 1.91, Si16 1.92", "C6": "Si16 1.83, Si17 1.84, Si20 1.85", "N119": "H121 1.02, H122 1.02, H120 1.21, C1 1.52", "H120": "N119 1.21"}, "bader_charges_e": {"C1": -1.74, "C6": -2.71, "N119": -1.04, "H120": 0.42, "sum over the atoms from the gas": 0.17}, "gap_eV": {"r²SCAN+rVV10": 3.06, "HSE06-D3(BJ)": 3.41}, "dipole_e_Å": 1.35}, {"state": "the path's end", "is": "a minimum", "energy_eV": -2.89, "lengths_Å": {"N119–C1": 1.5, "H120–C6": 1.1, "N119–H120": 3.05}, "stiff_vibrations_per_cm": [1632, 3006, 3423, 3501], "bonded_neighbours_Å": {"C1": "N119 1.50, Si13 1.89, Si16 1.89, Si23 1.89", "C6": "H120 1.10, Si20 1.87, Si16 1.87, Si17 1.87", "N119": "H121 1.02, H122 1.02, C1 1.50", "H120": "C6 1.10"}, "bader_charges_e": {"C1": -1.82, "C6": -2.2, "N119": -1.02, "H120": 0.02, "sum over the atoms from the gas": -0.33}, "gap_eV": {"r²SCAN+rVV10": 3.2, "HSE06-D3(BJ)": 3.78}, "dipole_e_Å": 1.05}]}, "structures": {"about": "Positions in Å of the reacting groups and the atoms that hold them, with the vacuum along +z. The slab is periodic in its plane, so two bonded atoms may be printed a cell apart. The minima and saddles are r²SCAN+rVV10's.", "the path's start": "C1 3.55 0.04 15.61; C6 3.55 3.03 15.69; Si13 1.74 0.01 15.01; Si16 4.44 1.62 14.97; Si17 1.83 3.07 15.08; Si20 4.41 4.54 15.11; Si23 4.45 -1.55 15.06; N119 3.54 0.34 17.11; H120 3.40 1.40 17.16; H121 4.44 0.12 17.54; H122 2.80 -0.15 17.62", "the saddle": "C1 3.55 0.07 15.63; C6 3.55 3.00 15.70; Si13 1.75 0.01 15.01; Si16 4.45 1.61 14.93; Si17 1.83 3.06 15.07; Si20 4.41 4.54 15.13; Si23 4.44 -1.53 15.09; N119 3.52 0.56 17.07; H120 3.47 1.75 16.89; H121 4.39 0.34 17.56; H122 2.74 0.20 17.62", "the path's end": "C1 3.55 0.00 15.68; C6 3.55 3.08 15.65; Si13 1.77 0.01 15.04; Si16 4.43 1.54 15.04; Si17 1.77 3.08 15.05; Si20 4.44 4.61 15.05; Si23 4.44 -1.54 15.03; N119 3.52 0.04 17.17; H120 3.54 3.06 16.74; H121 4.47 0.00 17.54; H122 3.05 -0.79 17.53"}, "notes_on_the_results": {"doubts": ["The total spin changes between the reactants apart and the path's start. The crossing between the spin states wasn't calculated, and may lie higher or slow the step."]}, "run_times": ["relaxations with the learned potential PET-MAD and D3(BJ) (118 atoms): 44 s on 8 vCPUs (AMD EPYC).", "r²SCAN+rVV10 relaxation in our DFT code, with the learned potential PET-MAD choosing the steps, 7 runs (118 to 122 atoms): 58 to 247 s each on 16 vCPUs (AMD EPYC, Intel Xeon).", "r²SCAN+rVV10 single point in our DFT code, with a search for lower electronic states, 10 runs (118 to 122 atoms): 71 to 152 s each on 16 vCPUs (AMD EPYC).", "search for the step's paths with the learned potential PET-MAD and D3(BJ) (122 atoms): 1,430 s on 16 vCPUs (Intel Xeon).", "r²SCAN+rVV10 relaxation of a molecule in our DFT code, with the learned potential PET-MAD choosing the steps (4 atoms): 12 s on 8 vCPUs (AMD EPYC).", "r²SCAN+rVV10 single point of a molecule in our DFT code, with a search for lower electronic states (4 atoms): 13 s on 8 vCPUs (AMD EPYC).", "r²SCAN+rVV10 search for saddles and their ends in our DFT code, with the learned potential PET-MAD choosing the steps (122 atoms): 1,024 s on 16 vCPUs (AMD EPYC).", "rev-vdW-DF2 single point of a molecule in our DFT code, with a search for lower electronic states (4 atoms): 10 s on 8 vCPUs (AMD EPYC).", "RPBE single point of a molecule in our DFT code, with a search for lower electronic states (4 atoms): 6 s on 8 vCPUs (AMD EPYC).", "HSE06-D3(BJ) single point of a molecule in our DFT code, with a search for lower electronic states (4 atoms): 11 s on 8 vCPUs (AMD EPYC).", "ωB97M-V single point of a molecule in our DFT code, with a search for lower electronic states (4 atoms): 32 s on 8 vCPUs (AMD EPYC).", "rev-vdW-DF2 single point in our DFT code, with a search for lower electronic states (118 atoms): 137 s on 16 vCPUs (AMD EPYC).", "RPBE single point in our DFT code, with a search for lower electronic states (118 atoms): 194 s on 16 vCPUs (Intel Xeon).", "HSE06-D3(BJ) single point in our DFT code, with a search for lower electronic states (118 atoms): 16 s on one H200.", "ωB97M-V single point in our DFT code, with a search for lower electronic states (118 atoms): 40 s on one H200.", "rev-vdW-DF2 single points on 3 structures in our DFT code, with a search for lower electronic states (122 atoms): 186 s on 16 vCPUs (AMD EPYC).", "RPBE single points on 3 structures in our DFT code, with a search for lower electronic states (122 atoms): 91 s on 16 vCPUs (AMD EPYC).", "HSE06-D3(BJ) single points on 3 structures in our DFT code, with a search for lower electronic states (122 atoms): 40 s on one H200.", "ωB97M-V single points on 3 structures in our DFT code, with a search for lower electronic states (122 atoms): 88 s on one H200.", "r²SCAN+rVV10 force constants by finite differences in our DFT code, 4 runs (118 to 122 atoms): 369 to 549 s each on 16 vCPUs (AMD EPYC).", "r²SCAN+rVV10 force constants by finite differences in our DFT code (4 atoms): 40 s on 8 vCPUs (AMD EPYC)."]}